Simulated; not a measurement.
{"formula": "Ni3BrCl7", "space_group": "Cm", "property": "band gap", "method": {"name": "HSE06, without phonons or spin–orbit coupling", "program": "dft", "known_error": "In our tests on 44 magnetic insulators of 3d metals, HSE06 missed the measured gap, mostly an edge of absorption, by 0.7 eV on average, and was usually too wide."}, "notes": ["The least direct gap is taken within one spin.", "HSE06 can hold up moments and open a false gap in a compound that is really a metal, as many with one d electron or a mixed valence are.", "Coordinates of k are in the reciprocal axes of the conventional cell.", "The remaining notes are on the crystal's structure and ground state.", "r²SCAN+U+rVV10 can choose the wrong magnetic order, or give one to a crystal that really has none."], "caution": "The crystal's structure or ground state is in some doubt; see the notes after the results.", "structure": {"cell": {"a": 11.868, "b": 6.886, "c": 7.014, "beta": 125.94}, "sites": [["Ni", "2a", 0, 0, 0], ["Ni", "4b", 0.2466, 0.2482, -0.0012], ["Br", "2a", 0.7381, 0, 0.7165], ["Cl", "2a", 0.2459, 0, 0.7797], ["Cl", "2a", 0.2486, 0, 0.2524], ["Cl", "2a", 0.7476, 0, 0.2153], ["Cl", "4b", 0.012, 0.2419, 0.7742], ["Cl", "4b", 0.4813, 0.2584, 0.2202]], "relaxed_in": "r²SCAN+U+rVV10 (U = 2.4 eV on Ni)", "starting_structure": "a calculated one from the Alexandria database"}, "values": {"band_gap_eV": 0.27, "gap_type": "indirect", "valence_top_at": "Γ", "conduction_bottom_at": "zone-boundary point k = (1, 0, 0)", "least_direct_gap_eV": 0.59, "least_direct_gap_at": "zone-boundary point k = (1, 0, 0)", "sizes_of_the_largest_moments_within_atomic_spheres_μB": {"Ni": 1.65, "Cl": 0.16, "Br": 0.15}}, "ground_state": {"method": "r²SCAN+U+rVV10", "program": "dft", "energy_above_hull_meV_per_atom": 184, "band_gap_eV": 0.0, "magnetic_order": "ferromagnetic", "kind_of_order_is_decided_in_this_method": false}, "notes_on_the_results": {"notes": ["Both edges belong to the majority spin.", "The remaining notes are on the crystal's structure and ground state.", "The magnetic order is undecided, since the lowest states are too close to rank with confidence.", "The crystal comes out as a metal with its U, which suits insulators: a U favours moments, and an order of charges or orbitals that would open a gap can be missed."]}, "run_times": {"this_property": ["HSE06 single point with band energies, 3 runs (11 atoms, 4×4×4 k-mesh, bands at 5 k-points, spin-polarised): 52 s to 1.7 min each on 16 vCPUs, summing to 3.5 min.", "PBEsol+U single point, 2 runs (11 atoms, 16 k-points, spin-polarised): 4 to 5 s each on 4 vCPUs (AMD EPYC).", "PBEsol+U search for the lowest filling of the orbitals (11 atoms, 16 k-points, spin-polarised, light settings): 35 s on 4 vCPUs (AMD EPYC).", "Together these used 58 vCPU-minutes."]}}